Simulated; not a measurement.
{"formula": "C14H9LaN2O10", "space_group": "P-1", "property": "electric field gradients and quadrupole couplings", "method": {"name": "r²SCAN+rVV10", "program": "dft", "known_error": "In our tests on 74 crystals, 83 quadrupole couplings of various elements lay typically 10% from the measured ones, and within 25% four times in five, though small ones can be far off."}, "notes": ["The gradients are for atoms at rest. Vzz is the tensor's principal value of largest size. A coupling is the size of eQVzz/h, for the isotope's tabulated quadrupole moment Q (Stone, IAEA, INDC(NDS)-0833, 2021). A site's number counts its element's sites in the structure's order.", "Our tests had no ²H, and no ¹⁴N in a molecule. Where water or a CH₃, NH₃ or NH₄ group turns, a measured coupling is an average, and can be far smaller.", "The remaining notes are on the crystal's structure and ground state.", "The gap in r²SCAN+rVV10 is typically 20 to 30% too narrow, by our tests."], "caution": "Some of these results are doubtful; see the notes after them.", "values": {"sites": {"N1": {"Vzz_1e21_V_per_m2": -8.71, "asymmetry": 0.25, "Vzz_axis": "at 58° to its shortest bond (to C)", "isotope": "14N", "quadrupole_coupling_size_MHz": 4.3, "highest_NQR_line_MHz": 3.5}, "N2": {"Vzz_1e21_V_per_m2": -9.0, "asymmetry": 0.27, "Vzz_axis": "at 59° to its shortest bond (to C)", "isotope": "14N", "quadrupole_coupling_size_MHz": 4.45, "highest_NQR_line_MHz": 3.63}, "H1": {"Vzz_1e21_V_per_m2": 2.78, "asymmetry": 0.05, "isotope": "2H", "quadrupole_coupling_size_MHz": 0.192, "highest_NQR_line_MHz": 0.147}, "H2": {"Vzz_1e21_V_per_m2": 3.09, "asymmetry": 0.12, "isotope": "2H", "quadrupole_coupling_size_MHz": 0.214, "highest_NQR_line_MHz": 0.167}, "H3": {"Vzz_1e21_V_per_m2": 2.85, "asymmetry": 0.04, "isotope": "2H", "quadrupole_coupling_size_MHz": 0.197, "highest_NQR_line_MHz": 0.149}, "H4": {"Vzz_1e21_V_per_m2": 3.96, "asymmetry": 0.09, "isotope": "2H", "quadrupole_coupling_size_MHz": 0.273, "highest_NQR_line_MHz": 0.211}, "H5": {"Vzz_1e21_V_per_m2": 3.58, "asymmetry": 0.11, "isotope": "2H", "quadrupole_coupling_size_MHz": 0.248, "highest_NQR_line_MHz": 0.193}, "H6": {"Vzz_1e21_V_per_m2": 2.75, "asymmetry": 0.06, "isotope": "2H", "quadrupole_coupling_size_MHz": 0.19, "highest_NQR_line_MHz": 0.145}, "H7": {"Vzz_1e21_V_per_m2": 1.67, "asymmetry": 0.17, "isotope": "2H", "quadrupole_coupling_size_MHz": 0.115, "highest_NQR_line_MHz": 0.091}, "H8": {"Vzz_1e21_V_per_m2": 3.68, "asymmetry": 0.11, "isotope": "2H", "quadrupole_coupling_size_MHz": 0.254, "highest_NQR_line_MHz": 0.198}, "H9": {"Vzz_1e21_V_per_m2": 2.75, "asymmetry": 0.03, "isotope": "2H", "quadrupole_coupling_size_MHz": 0.19, "highest_NQR_line_MHz": 0.144}, "La": {"Vzz_1e21_V_per_m2": 6.6, "asymmetry": 0.97, "isotope": "139La", "quadrupole_coupling_size_MHz": 32.9, "highest_NQR_line_MHz": 6.32}, "C1": {"Vzz_1e21_V_per_m2": 3.46, "asymmetry": 0.22}, "C2": {"Vzz_1e21_V_per_m2": 2.8, "asymmetry": 0.64}, "C3": {"Vzz_1e21_V_per_m2": 3.34, "asymmetry": 0.19}, "C4": {"Vzz_1e21_V_per_m2": 3.4, "asymmetry": 0.12}, "C5": {"Vzz_1e21_V_per_m2": 3.72, "asymmetry": 0.17}, "C6": {"Vzz_1e21_V_per_m2": 2.34, "asymmetry": 0.67}, "C7": {"Vzz_1e21_V_per_m2": 3.64, "asymmetry": 0.3}, "C8": {"Vzz_1e21_V_per_m2": 2.56, "asymmetry": 0.68}, "C9": {"Vzz_1e21_V_per_m2": 3.63, "asymmetry": 0.18}, "C10": {"Vzz_1e21_V_per_m2": 2.65, "asymmetry": 0.65}, "C11": {"Vzz_1e21_V_per_m2": 3.72, "asymmetry": 0.26}, "C12": {"Vzz_1e21_V_per_m2": 2.96, "asymmetry": 0.46}, "C13": {"Vzz_1e21_V_per_m2": 3.69, "asymmetry": 0.17}, "C14": {"Vzz_1e21_V_per_m2": 3.6, "asymmetry": 0.66}, "O1": {"Vzz_1e21_V_per_m2": -12.8, "asymmetry": 0.61, "isotope": "17O", "quadrupole_coupling_size_MHz": 7.92, "highest_NQR_line_MHz": 2.24}, "O2": {"Vzz_1e21_V_per_m2": -11.9, "asymmetry": 0.75, "isotope": "17O", "quadrupole_coupling_size_MHz": 7.38, "highest_NQR_line_MHz": 2.03}, "O3": {"Vzz_1e21_V_per_m2": -12.7, "asymmetry": 0.89, "isotope": "17O", "quadrupole_coupling_size_MHz": 7.83, "highest_NQR_line_MHz": 2.11}, "O4": {"Vzz_1e21_V_per_m2": -13.7, "asymmetry": 0.37, "isotope": "17O", "quadrupole_coupling_size_MHz": 8.49, "highest_NQR_line_MHz": 2.48}, "O5": {"Vzz_1e21_V_per_m2": -13.1, "asymmetry": 0.57, "isotope": "17O", "quadrupole_coupling_size_MHz": 8.13, "highest_NQR_line_MHz": 2.31}, "O6": {"Vzz_1e21_V_per_m2": -11.8, "asymmetry": 0.7, "isotope": "17O", "quadrupole_coupling_size_MHz": 7.32, "highest_NQR_line_MHz": 2.04}, "O7": {"Vzz_1e21_V_per_m2": -13.5, "asymmetry": 0.75, "isotope": "17O", "quadrupole_coupling_size_MHz": 8.36, "highest_NQR_line_MHz": 2.31}, "O8": {"Vzz_1e21_V_per_m2": 12.5, "asymmetry": 0.17, "isotope": "17O", "quadrupole_coupling_size_MHz": 7.73, "highest_NQR_line_MHz": 2.31}, "O9": {"Vzz_1e21_V_per_m2": -13.9, "asymmetry": 0.23, "isotope": "17O", "quadrupole_coupling_size_MHz": 8.61, "highest_NQR_line_MHz": 2.55}, "O10": {"Vzz_1e21_V_per_m2": -13.0, "asymmetry": 0.46, "isotope": "17O", "quadrupole_coupling_size_MHz": 8.05, "highest_NQR_line_MHz": 2.33}}}, "structure": {"cell": {"a": 6.971, "b": 9.957, "c": 11, "alpha": 71.28, "beta": 76.82, "gamma": 78.05}, "sites": [["N", "2i", 0.0573, 0.3073, 0.2428], ["N", "2i", 0.2684, 0.2601, 0.0254], ["H", "2i", 0.1341, 0.6515, 0.1008], ["H", "2i", 0.1894, 0.8982, 0.9295], ["H", "2i", 0.1791, 0.5466, 0.5198], ["H", "2i", 0.2691, 0.8334, 0.8122], ["H", "2i", 0.2695, 0.0321, 0.4818], ["H", "2i", 0.2945, 0.6132, 0.9305], ["H", "2i", 0.3359, 0.3678, 0.4753], ["H", "2i", 0.3982, 0.1493, 0.3794], ["H", "2i", 0.4729, 0.6984, 0.28], ["La", "2i", 0.152, 0.0276, 0.2324], ["C", "2i", 0.0289, 0.427, 0.7072], ["C", "2i", 0.0495, 0.6776, 0.6444], ["C", "2i", 0.0847, 0.5575, 0.1749], ["C", "2i", 0.0854, 0.2809, 0.6821], ["C", "2i", 0.0931, 0.5485, 0.6142], ["C", "2i", 0.127, 0.422, 0.1539], ["C", "2i", 0.1274, 0.8101, 0.5506], ["C", "2i", 0.2448, 0.3948, 0.032], ["C", "2i", 0.3206, 0.5035, 0.9269], ["C", "2i", 0.3646, 0.2305, 0.9153], ["C", "2i", 0.3664, 0.0806, 0.9113], ["C", "2i", 0.4254, 0.471, 0.8139], ["C", "2i", 0.4503, 0.3312, 0.8072], ["C", "2i", 0.499, 0.4094, 0.2979], ["O", "2i", -0.0017, 0.8196, 0.2348], ["O", "2i", 0.1201, 0.9115, 0.5987], ["O", "2i", 0.1529, 0.845, 0.8781], ["O", "2i", 0.1927, 0.8108, 0.4352], ["O", "2i", 0.2117, 0.2689, 0.5833], ["O", "2i", 0.25, 0.0057, 1.0013], ["O", "2i", 0.3232, 0.0728, 0.39], ["O", "2i", 0.4042, 0.4472, 0.401], ["O", "2i", 0.4715, 0.7129, 0.7116], ["O", "2i", 0.4797, 0.0392, 0.8208]], "relaxed_in": "r²SCAN+rVV10", "starting_structure": "a measured one from the Crystallography Open Database"}, "ground_state": {"method": "r²SCAN+rVV10", "program": "dft", "energy_above_hull_meV_per_atom": 161, "magnetic_order": "none"}, "notes_on_the_results": {"notes": ["By Löwdin's projections, N1's p orbital along the axis of Vzz holds 1.55 electrons, and the two across it 1.16 each on average; N2's p orbital along the axis of Vzz holds 1.56 electrons, and the two across it 1.15 each on average. These counts move charge from anions to cations, so they compare only between sites with like neighbours, and to about 0.03 electron. In our tests such counts followed large changes of a gradient, but not always those of about 10%.", "Where the asymmetry is near 1, Vzz's sign and axis say little."]}, "run_times": {"this_property": ["r²SCAN+rVV10 single point with electric field gradients (72 atoms, 60 k-points): 45 s on 16 vCPUs (AMD EPYC).", "r²SCAN+rVV10 single point (72 atoms, 60 k-points): 69 s on 16 vCPUs (AMD EPYC).", "Together these used 30 vCPU-minutes."]}}